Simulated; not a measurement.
{"formula": "Sr4SnSe5", "space_group": "I4", "property": "Bader charges", "method": {"name": "r²SCAN+rVV10, with Bader's analysis of the density", "program": "our DFT code", "known_error": "In our tests on over 100 crystals, our DFT code's and VASP's mean charges of an element differed by 0.01 e in the median, and by about 0.3 e at most, in perchlorates, where our DFT code's match a calculation with all the electrons."}, "notes": ["Sites are numbered by element in the order of the structure's list, and are given only where an element's atoms differ by 0.05 e or more.", "A Bader charge is not an oxidation state: in a salt it's usually smaller, and in an alloy it also counts how the atoms share the space.", "Our own script averages the atoms' charges, and gives any maximum of the density on a bond between two like atoms of a non-metal or metalloid to those atoms.", "The values leave out spin–orbit coupling.", "The remaining notes are on the crystal's structure and ground state.", "The gap in r²SCAN+rVV10 is typically 20 to 30% too narrow, by our tests."], "structure": {"cell": {"a": 9.817, "c": 6.231}, "sites": [["Sr", "8c", 0.1011, 0.2995, 0], ["Sn", "2a", 0, 0, 0.4824], ["Se", "2a", 0, 0, 0.0397], ["Se", "8c", 0.0993, 0.2984, 0.4988]], "relaxed_in": "r²SCAN+rVV10", "starting_structure": "a calculated one from the Alexandria database"}, "values": {"mean_charges_e": {"Sr": 1.5, "Sn": 0.91, "Se": -1.39}, "charges_of_unlike_sites_e": {"Se1": -1.28, "Se2": -1.41}, "mean_basin_volumes_Å3": {"Sr": 19.5, "Sn": 25.7, "Se": 39.3}}, "ground_state": {"method": "r²SCAN+rVV10", "program": "our DFT code", "energy_above_hull_meV_per_atom": 20, "magnetic_order": "none"}, "run_times": {"this_property": ["Our DFT code, r²SCAN+rVV10 single point with Bader charges (10 atoms, 160 k-points): 47 s on 4 vCPUs (AMD EPYC)."]}}